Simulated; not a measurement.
{"formula": "FeGa2SeS3", "space_group": "P1", "property": "relaxed structure and formation energy", "method": {"name": "r²SCAN", "program": "dft", "known_error": "On compounds other than oxides and halides in our tests, it missed measured formation enthalpies by 0.06 eV per atom and volumes by 1.6% on average. Its competing phases and elements may have used any of our builds. Put on one zero, their energies agreed within 0.13 meV per atom in nine of ten, but about one magnetic run in fifty ended in another state."}, "notes": ["A learned potential took the relaxation's first steps, and DFT finished it. No distortion of lower symmetry was looked for, except any that an order of spins or orbitals brings, so the crystal may be unstable against one.", "The hull is built from a list of measured and predicted phases of these elements, in the same method. Most of those were relaxed by a learned potential and then loosely by DFT, which in a few left the potential's cell as it was.", "In our tests the cohesive energies of 22 transition metals missed by 0.4 eV per atom on average, and a compound carries its elements' errors in proportion.", "A label such as Ga1 counts that element's sites, in the structure's order.", "Our list of phases has no other structure of this formula, so none was compared.", "Its gap is called direct or indirect in the zone of the magnetic cell, which is twice as large as the crystal's primitive cell and folds its bands.", "r²SCAN can choose the wrong magnetic order, or give one to a crystal that really has none."], "caution": "Some of these results are doubtful; see the notes after them.", "values": {"formation_energy_eV_per_atom": -0.707, "energy_above_hull_meV_per_atom": 15, "cohesive_energy_eV_per_atom": 3.81, "band_gap_eV": 0.62, "gap_is_direct": false, "least_direct_gap_eV": 0.86, "density_g_per_cm3": 4.0, "volume_Å3_per_atom": 21.98, "magnetic_order": "antiferromagnetic", "kind_of_order_is_decided_in_this_method": true, "net_moment_μB_per_formula_unit": 0.0, "dimensions_of_bonding": 3, "is_polar": true, "nearest_neighbours_Å": {"Ga–S": 2.28, "Fe–S": 2.33, "Ga–Se": 2.4}, "neighbours": {"Fe": "3 S (2 at 2.33 and 1 at 2.34 Å) and 1 Se at 2.47 Å [FeS₃Se tetrahedron, angles 105 to 113°]", "Ga1 and Ga2": "3 S at 2.28 to 2.30 Å and 1 Se at 2.40 to 2.41 Å [GaS₃Se tetrahedron, angles 105 to 115°]", "Se": "2 Ga at 2.40 and 2.41 Å and 1 Fe at 2.47 Å", "S1, S2 and S3": "2 Ga at 2.28 to 2.30 Å and 1 Fe at 2.33 to 2.34 Å"}, "shortest_distances_of_other_pairs_Å": {"Fe–Ga": 3.71, "Ga–Ga": 3.73}, "lowest_mixture_of_other_formulas": [{"formula": "FeGa2S4", "space_group": "P-42m", "share_of_atoms": 0.667, "formation_energy_eV_per_atom": -0.753, "structure_is_from": "our own calculations"}, {"formula": "Ga2Se3", "space_group": "Cc", "share_of_atoms": 0.238, "formation_energy_eV_per_atom": -0.704, "structure_is_from": "the Materials Project"}, {"formula": "FeS", "space_group": "P4/nmm", "share_of_atoms": 0.095, "formation_energy_eV_per_atom": -0.55, "structure_is_from": "the Materials Project"}], "energy_above_that_mixture_meV_per_atom": 15}, "structure": {"cell": {"a": 5.407, "b": 5.491, "c": 6.4, "alpha": 114.37, "beta": 114.25, "gamma": 90.8}, "sites": [["Fe", "1a", 0, 0, 0], ["Ga", "1a", 0.2315, 0.745, 0.4884], ["Ga", "1a", 0.485, 0.5052, 0.9918], ["Se", "1a", 0.6152, 0.1326, 0.7213], ["S", "1a", 0.112, 0.62, 0.7393], ["S", "1a", 0.3656, 0.3847, 0.2469], ["S", "1a", 0.8616, 0.8703, 0.2457]], "relaxed_in": "r²SCAN", "before_relaxation": {"source": "a calculated one from the Open Quantum Materials Database", "space_group": "P1", "cell": {"a": 5.435, "b": 5.479, "c": 6.413, "alpha": 114.19, "beta": 114.23, "gamma": 90.87}, "sites": [["Fe", "1a", 0, 0, 0], ["Ga", "1a", 0.2325, 0.7445, 0.4889], ["Ga", "1a", 0.4869, 0.5069, 0.9949], ["Se", "1a", 0.623, 0.1327, 0.7235], ["S", "1a", 0.1094, 0.6243, 0.7438], ["S", "1a", 0.3659, 0.3776, 0.2483], ["S", "1a", 0.8642, 0.8777, 0.2475]]}}, "notes_on_the_results": {"notes": ["Through its 1 Se and 3 S, Fe shares corners with 8 Ga. Through its 1 Se and 3 S, each Ga shares corners with 4 Fe and 4 Ga (Ga–S/Se–Ga 106 to 109°).", "The formation energy is relative to ferromagnetic bcc Fe, α-Ga, trigonal Se and orthorhombic S₈.", "The FeGa₂S₄ in the mixture lies 32 meV per atom below a measured form, which is in space group P-3m1 (COD 1524268).", "Without a U, the gap in r²SCAN of a compound with moments on an open d shell can be several times too narrow."]}, "run_times": {"relaxation_and_ground_state": ["The learned potential PET-OMat, first guess at the structure, which DFT may not use (7 atoms): 9 s on 4 vCPUs (AMD EPYC).", "r²SCAN single point, 2 runs (7 atoms): 16 s (150 k-points, light settings) and 23 s (72 k-points, spin-polarised) on 4 vCPUs (AMD EPYC).", "r²SCAN single point, 18 runs (spin-polarised): from 9 s (7 atoms, 160 k-points, light settings) to 39 s (14 atoms, 147 k-points) on 16 vCPUs (AMD EPYC), summing to 4.7 min.", "r²SCAN relaxation (7 atoms, 150 k-points, spin-polarised, 6 steps): 31 s on 16 vCPUs (AMD EPYC).", "r²SCAN single point with band energies, 2 runs (14 atoms, 147 k-points, spin-polarised): 56 s (bands at 68 k-points) and 91 s (bands at 246 k-points) on 16 vCPUs (AMD EPYC).", "Together these used 2.1 vCPU-hours."]}}